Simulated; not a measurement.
{"formula": "C12H15NO5S", "space_group": "P2_1", "property": "effective masses", "method": {"name": "r²SCAN+rVV10 without spin–orbit coupling or phonons, as the bare bands' conductivity masses, averaged over each edge's carriers at 300 K", "program": "The DFT code and BoltzTraP2 26.3.1"}, "notes": ["A carrier's mass is the harmonic mean over directions.", "The distance to the next band is the least at one k-point, among the states within 0.1 eV of the edge.", "A density-of-states mass gives the effective density of states at 300 K, and can lie under the conductivity mass where a band isn't parabolic.", "Values are capped at 50 mₑ. A heavier mass is only rough, and the interpolation's noise can make it far too light.", "Coordinates of k are in the reciprocal axes of the conventional cell.", "The remaining notes are on the crystal's structure and ground state.", "In a crystal of molecules, the gap in r²SCAN+rVV10 was typically 35 to 45% narrower than by G₀W₀ in our tests."], "structure": {"cell": {"a": 8.665, "b": 5.829, "c": 12.442, "beta": 101.76}, "sites": [["C", "2a", 0.055, 0, 0.3795], ["C", "2a", 0.0627, 0.9582, 0.8982], ["C", "2a", 0.0833, 0.6087, 0.8107], ["C", "2a", 0.1007, 0.5585, 0.6932], ["C", "2a", 0.1215, 0.7828, 0.3754], ["C", "2a", 0.1377, 0.163, 0.4508], ["C", "2a", 0.241, 0.6736, 0.8877], ["C", "2a", 0.2665, 0.7296, 0.4417], ["C", "2a", 0.2825, 0.11, 0.5176], ["C", "2a", 0.2911, 0.4963, 0.9759], ["C", "2a", 0.3472, 0.8925, 0.5137], ["C", "2a", 0.3493, 0.873, 0.1791], ["H", "2a", 0.0318, 0.4594, 0.8436], ["H", "2a", 0.0582, 0.6539, 0.3204], ["H", "2a", 0.0862, 0.3313, 0.4554], ["H", "2a", 0.1281, 0.3206, 0.2051], ["H", "2a", 0.1531, 0.7081, 0.6612], ["H", "2a", 0.1827, 0.4144, 0.6966], ["H", "2a", 0.2011, 0.4753, 0.0245], ["H", "2a", 0.2245, 0.849, 0.1441], ["H", "2a", 0.3162, 0.5601, 0.4373], ["H", "2a", 0.3133, 0.3319, 0.9401], ["H", "2a", 0.3439, 0.2371, 0.5741], ["H", "2a", 0.3336, 0.7051, 0.8414], ["H", "2a", 0.3676, 0.919, 0.2657], ["H", "2a", 0.401, 0.9998, 0.1328], ["H", "2a", 0.4583, 0.8489, 0.5674], ["O", "2a", 0.01, 0.1324, 0.9314], ["O", "2a", 0.2124, 0.8884, 0.9377], ["O", "2a", 0.3603, 0.43, 0.2146], ["O", "2a", 0.3891, 0.1364, 0.7815], ["O", "2a", 0.4395, 0.5688, 0.046], ["N", "2a", 0.0095, 0.3127, 0.1804], ["S", "2a", 0.4461, 0.6098, 0.1728]], "relaxed_in": "r²SCAN+rVV10", "starting_structure": "a measured one from the Crystallography Open Database"}, "values": {"electron_mass_mₑ": 6.9, "electron_masses_by_direction_mₑ": {"along b": 4.3, "along a": 5.0, "normal to the ab plane": "over 50"}, "electron_density_of_states_mass_mₑ": 5.6, "effective_density_of_conduction_states_at_300_K_per_cm3": 3.3e+20, "conduction_bottom_at": "zone-boundary point k = (0, 0, 0.5)", "distance_to_the_next_conduction_band_eV": 0.1, "hole_mass_mₑ": 8.0, "hole_masses_by_direction_mₑ": {"along b": 3.4, "along a": 13, "normal to the ab plane": "over 50"}, "hole_density_of_states_mass_mₑ": 5.7, "effective_density_of_valence_states_at_300_K_per_cm3": 3.5e+20, "valence_top_at": "zone-boundary point k = (0, 0, 0.5)", "distance_to_the_next_valence_band_eV": 0.11}, "ground_state": {"method": "r²SCAN+rVV10", "program": "dft", "energy_above_hull_meV_per_atom": 196, "magnetic_order": "none"}, "notes_on_the_results": {"notes": ["Electrons, whose edge lies at the zone-boundary point k = (0, 0, 0.5): 4.33 mₑ along b, 5.02 along a and 220 normal to the ab plane, with a harmonic mean of 6.90. Their density-of-states mass, with all bands and valleys, is 5.56 mₑ. At the edge's own wavevector, the next band lies 0.21 eV higher. Among the states within 0.1 eV of the edge, that vertical distance falls to about 0.10 eV.", "Holes, whose edge lies at the zone-boundary point k = (0, 0, 0.5): 3.38 mₑ along b, 13.2 along a and 270 normal to the ab plane, with a harmonic mean of 8.00. Their density-of-states mass, with all bands and valleys, is 5.75 mₑ. At the edge's own wavevector, the next band lies 0.27 eV lower. Among the states within 0.1 eV of the edge, that vertical distance falls to about 0.11 eV."], "on_the_method": {"known_error": "We have no test on crystals of molecules or on bands as narrow as its electrons' and holes', whose masses depend strongly on the functional, and whose real carriers often hop as small polarons."}}, "run_times": {"this_property": ["r²SCAN+rVV10 single point with band energies, 5 runs (68 atoms, 18 k-points): from 26 s (bands at 32 k-points) to 3.6 min (bands at 320 k-points) on 16 vCPUs, summing to 10 min.", "BoltzTraP2, band interpolation and Boltzmann transport (68 atoms, 8 bands, 232 irreducible k-points): 4 s on 4 vCPUs (Intel Xeon).", "Together these used 2.7 vCPU-hours."]}}